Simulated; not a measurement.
{"material": "P6₃/mmc AuSn(10-11) on P6₃/mmc Ho(0001)", "family": "joints between two conductors", "design": {"substrate": "Ho", "film": "AuSn", "fit": 1}, "method": "One abrupt interface between two stoichiometric slabs in vacuum, at 0 K, with the film strained to the substrate. Each crystal was relaxed beforehand in r²SCAN+rVV10 in VASP. The learned potential PET-MAD ranked its faces and endings, and with D3 chose the arrangement, and but for a ferromagnet set the film's thinning and inner displacements and each slab's far face, which DFT holds as they are. r²SCAN+rVV10 in our DFT code (PAW, 480 eV, dipole correction) relaxed up to 6 Å on each side of the interface, and the same atoms of each slab alone, for up to three pairs of endings. The values are those of the pair with the highest work of separation less what its two cuts cost in the potential.", "check_against_measurements": {"summary": "The works were compared with published values for 30 pairs. The 6 pairs of solid elements, whose values rest on estimated surface energies, were 0.27 J/m² off (root mean square), but the 24 of a metal on a carbide, nitride or boride, mostly measured as liquid drops and then raised by 28% (the median by which the solid metals' calculated surface energies exceed their liquids' measured surface tensions), were 1.3 J/m² too high on average, and their differences hardly beat predicting none (1.15 against 1.26 J/m²). The work functions of 41 faces, nearly all of elements, were 0.31 eV off, and 0.11 eV too low on average. Works between other compounds, and the distance, are unchecked. About a fifth of the library was added after this comparison: most of its magnets, ordered alloys and semimetals, every crystal of over 24 atoms, and those with Pr, Nd or a noble gas.", "properties": {"work of separation": {"bar": "missed, with an error in a change of 1.18 J/m², against a bar of 0.45 and 1.44 for predicting no change", "least_change_taken_as_resolved": "1.45 J/m²"}, "contact potential": {"bar": "missed, with an error in a change of 0.41 eV, against a bar of 0.30 and 0.82 for predicting no change", "least_change_taken_as_resolved": "0.45 eV"}}}, "known_limit": "Where our DFT code holds a lanthanide's 4f shell in the core, it uses pslibrary's PAW files with an added f projector. That projector was set by agreement with VASP, so a repeat in VASP isn't wholly independent. Where a line on other endings gives only their values, their warnings weren't printed. Such an ending may have a field, charge in its bands, next to no gap or rearranged atoms, as about half of those in a test of junctions did.", "warnings": ["The 4f electrons of Ho are held in the core, as for a trivalent atom.", "Nothing tests whether the two crystals would react, or whether this interface could be grown. Other faces, endings or oxygen contents can give very different values."], "caution": "Some of these results are doubtful; see the notes after them.", "substrate": {"formula": "Ho", "space_group": "P6_3/mmc", "lattice_lengths_A": [3.595, 3.595, 5.544], "face": "(0001)", "cells_in_the_ending": 1, "outer_planes_before_relaxing": "Ho, Ho at 2.8 Å", "bare_work_function_eV": 3.36}, "film": {"formula": "AuSn", "space_group": "P6_3/mmc", "lattice_lengths_A": [4.334, 4.334, 5.586], "face": "(10-11)", "cells_in_the_ending": 1, "outer_planes_before_relaxing": "Au, AuSn at 1.4 Å, Sn at 1.8 Å", "bare_work_function_eV": 4.62}, "fit": "3 cells of AuSn(10-11) on 8 of Ho(0001), with [11-2-3] along [11-20], in 89.5 Å² and 88 atoms; the film is strained by +3.1% and −0.8% in the plane and −1.3% along its normal", "values": {"work_of_separation_J_per_m2": 3.02, "shortest_distance_across_A": 2.81, "contact_potential_eV": 1.26}, "standard_errors": {}, "definitions": {"work_of_separation_J_per_m2": "The energy to part the interface into two relaxed slabs, with the film still strained.", "shortest_distance_across_A": "The shortest distance between an atom of the substrate and one of the film.", "contact_potential_eV": "The film's work function less the substrate's, on the bare faces that join."}, "search": ["the learned potential PET-MAD, with D3's dispersion, relaxed 32 placings of 2 pairs of endings, and has a work of separation of 2.94 J/m² for this one", "Ho ends, before relaxing and in one cell of its face, in Ho, Ho at 2.8 Å", "AuSn ends, before relaxing and in one cell of its face, in Au, AuSn at 1.4 Å, Sn at 1.8 Å", "the potential has no spin, and was given Y in place of Ho"], "other_endings": ["in the same DFT with AuSn ending in AuSn, Sn at 0.5 Å, Au at 1.8 Å, which ranks 0.21 J/m² behind: contact potential +1.03 eV and work of separation 2.80 J/m²"], "bonding": "shortest distance across 2.81 Å (Au–Ho, the film's atom first); contacts within 1.17 times their covalent radii and 0.7 Å of both atoms' shortest: Au–Ho 25.7 per nm² at 2.81–3.59 Å, Sn–Ho 12.3 per nm² at 3.14–3.37 Å", "structure": {"cell_A": [[-7.189, 0.0, 0.0], [3.595, -12.452, 0.0], [0.0, 0.0, 38.4]], "symbols": "Ho Ho Ho Ho Ho Ho Ho Ho Ho Ho Ho Ho Ho Ho Ho Ho Ho Ho Ho Ho Ho Ho Ho Ho Ho Ho Ho Ho Ho Ho Ho Ho Ho Ho Ho Ho Ho Ho Ho Ho Sn Au Sn Au Sn Au Sn Au Sn Au Sn Au Sn Au Sn Au Sn Au Sn Au Sn Au Sn Au Sn Au Sn Au Sn Au Sn Au Sn Au Sn Au Sn Au Sn Au Sn Au Sn Au Sn Au Sn Au", "substrate_atoms": 40, "positions_from_the_learned_potential_A": [[0.0, -8.31, 7.29], [-1.8, -7.27, 10.05], [-0.0, -8.3, 12.92], [-1.9, -7.42, 15.69], [0.17, -8.35, 19.7], [-1.8, -5.2, 7.29], [-3.59, -4.15, 10.05], [-1.8, -5.19, 12.92], [-3.48, -4.13, 16.02], [-1.15, -5.65, 18.23], [-3.59, -2.09, 7.29], [-5.39, -1.04, 10.05], [-3.59, -2.08, 12.92], [-5.4, -1.04, 15.83], [-3.95, -1.66, 19.2], [-3.59, -8.31, 7.29], [1.8, -7.27, 10.05], [-3.59, -8.3, 12.92], [1.69, -7.2, 16.09], [-3.64, -8.42, 18.79], [-5.39, -5.2, 7.29], [0.0, -4.15, 10.05], [-5.39, -5.19, 12.92], [0.18, -4.13, 15.64], [-4.89, -5.18, 19.16], [0.0, -2.09, 7.29], [-1.8, -1.04, 10.05], [-0.0, -2.08, 12.92], [-1.84, -1.05, 15.79], [-0.21, -2.28, 18.66], [1.8, -11.43, 7.29], [0.0, -10.38, 10.05], [1.8, -11.41, 12.92], [0.06, -10.32, 15.73], [1.89, -11.51, 18.61], [-1.8, -11.43, 7.29], [-3.59, -10.38, 10.05], [-1.8, -11.41, 12.92], [-3.67, -10.37, 15.66], [-1.79, -11.16, 18.3], [-5.57, -0.56, 31.11], [2.81, -11.48, 30.84], [-1.77, -1.57, 30.74], [-1.79, -10.7, 29.43], [3.0, -11.5, 28.06], [-1.81, -1.67, 27.88], [-4.23, -0.15, 27.67], [-6.68, -0.96, 26.31], [-1.96, -1.7, 25.03], [-4.36, -0.14, 24.89], [-3.16, -11.11, 24.49], [1.62, -11.81, 23.36], [-4.58, -0.77, 22.27], [-6.68, -0.07, 20.42], [-1.66, -1.48, 21.56], [-0.23, -11.12, 20.65], [-4.37, -4.71, 31.11], [0.41, -3.17, 30.84], [-0.58, -5.72, 30.74], [-4.18, -2.4, 29.43], [0.6, -3.19, 28.06], [-0.61, -5.82, 27.88], [-3.03, -4.3, 27.67], [-5.48, -5.11, 26.31], [-0.86, -5.84, 25.08], [-3.25, -4.24, 24.9], [-5.73, -2.86, 24.44], [-0.96, -3.67, 23.24], [-3.77, -4.67, 22.26], [-5.86, -3.0, 21.15], [0.02, -5.46, 21.39], [-2.35, -3.84, 20.02], [-3.17, -8.86, 31.11], [1.61, -7.32, 30.84], [0.62, -9.87, 30.74], [-2.98, -6.55, 29.43], [1.8, -7.34, 28.06], [0.59, -9.97, 27.88], [-1.84, -8.45, 27.67], [-4.28, -9.26, 26.31], [0.4, -9.96, 25.07], [-2.07, -8.43, 24.76], [-4.51, -7.03, 24.45], [0.2, -7.76, 23.27], [-1.94, -9.29, 22.01], [-4.91, -7.25, 21.49], [2.44, -10.09, 21.41], [-2.27, -6.81, 20.7]], "relaxed_positions_A": [[0.0, -8.31, 7.29], [-1.8, -7.27, 10.05], [0.0, -8.3, 12.92], [-1.93, -7.45, 15.62], [0.17, -8.35, 19.59], [-1.8, -5.2, 7.29], [-3.59, -4.15, 10.05], [-1.8, -5.19, 12.92], [-3.46, -4.15, 15.93], [-1.17, -5.67, 18.14], [-3.59, -2.09, 7.29], [-5.39, -1.04, 10.05], [-3.59, -2.08, 12.92], [-5.43, -1.03, 15.7], [-3.95, -1.62, 19.07], [-3.59, -8.31, 7.29], [1.8, -7.27, 10.05], [-3.59, -8.3, 12.92], [1.65, -7.17, 15.99], [-3.69, -8.4, 18.65], [-5.39, -5.2, 7.29], [0.0, -4.15, 10.05], [-5.39, -5.19, 12.92], [0.15, -4.12, 15.56], [-4.89, -5.19, 19.06], [0.0, -2.09, 7.29], [-1.8, -1.04, 10.05], [0.0, -2.08, 12.92], [-1.89, -1.06, 15.74], [-0.24, -2.37, 18.52], [1.8, -11.43, 7.29], [0.0, -10.38, 10.05], [1.8, -11.41, 12.92], [0.08, -10.33, 15.64], [1.98, -11.57, 18.54], [-1.8, -11.43, 7.29], [-3.59, -10.38, 10.05], [-1.8, -11.41, 12.92], [-3.69, -10.37, 15.6], [-1.78, -11.15, 18.15], [-5.5, -0.52, 31.05], [2.87, -11.43, 30.78], [-1.71, -1.52, 30.68], [-1.72, -10.66, 29.37], [3.06, -11.45, 28.0], [-1.74, -1.62, 27.81], [-4.17, -0.11, 27.61], [-6.62, -0.91, 26.25], [-1.91, -1.67, 24.95], [-4.34, -0.05, 24.82], [-3.18, -11.06, 24.36], [1.6, -11.81, 23.23], [-4.55, -0.76, 22.2], [-6.56, -0.25, 20.19], [-1.62, -1.46, 21.41], [-0.21, -11.14, 20.48], [-4.31, -4.67, 31.05], [0.48, -3.13, 30.78], [-0.51, -5.67, 30.68], [-4.12, -2.36, 29.37], [0.66, -3.15, 28.0], [-0.54, -5.77, 27.81], [-2.97, -4.26, 27.61], [-5.42, -5.06, 26.25], [-0.78, -5.8, 24.99], [-3.2, -4.21, 24.8], [-5.69, -2.82, 24.39], [-0.9, -3.62, 23.15], [-3.73, -4.8, 22.17], [-5.74, -3.05, 21.02], [0.01, -5.45, 21.28], [-2.41, -3.84, 19.9], [-3.11, -8.82, 31.05], [1.67, -7.28, 30.78], [0.68, -9.82, 30.68], [-2.92, -6.51, 29.37], [1.86, -7.3, 28.0], [0.65, -9.92, 27.81], [-1.77, -8.41, 27.61], [-4.22, -9.21, 26.25], [0.48, -9.89, 24.96], [-2.05, -8.36, 24.71], [-4.56, -7.01, 24.35], [0.12, -7.69, 23.12], [-1.91, -9.32, 21.9], [-4.93, -7.3, 21.39], [2.5, -10.1, 21.27], [-2.3, -6.83, 20.56]], "largest_force_eV_per_A": 0.034}, "notes_on_the_results": {"warnings": ["The interface has rearranged, moving an atom of Au in AuSn by 2.1 Å. The work includes that, and another search could end elsewhere."]}, "run_times": ["structure search with the learned potential PET-MAD and D3 (88 atoms): 214 s on 16 vCPUs (AMD EPYC).", "r²SCAN+rVV10 relaxation of a slab in our DFT code, 5 runs (40 to 88 atoms): 42 to 191 s each on 16 vCPUs (AMD EPYC).", "r²SCAN+rVV10 single point of a slab in our DFT code, 5 runs (40 to 88 atoms): 82 to 561 s each on 16 vCPUs (AMD EPYC, Intel Xeon)."]}